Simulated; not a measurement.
{"formula": "Sr2AsN2", "space_group": "C2/m", "property": "orbital make-up of the electronic states", "method": {"name": "r²SCAN, with Löwdin's projections of the states", "program": "our DFT code", "known_error": "In our tests on 61 crystals, our DFT code and VASP agreed within 0.05 eV on a centre and 1 point on a share nine times in ten, but another choice of orbitals often changes a share by 10 to 60% of itself, and typically moves a centre by 0.1 eV, or by 0.3 for an early metal's d and 0.7 for a metal's p."}, "notes": ["Our DFT code projects the states on free atoms' orbitals, made orthogonal by Löwdin's method, and our own script averages over energy, so counts and shares are approximate.", "A shell's centre is the mean energy of the middle 80% of its filled states, over all its element's atoms, and its marks are the means around their 10% and 90% points. Its count includes its share of the bonds, so a formally empty shell has one too.", "What a shell has below the lowest energy that is counted, as in the 2s bands of N, O and F, is left out, so its count can be short.", "Energies are from the valence-band top, and states are counted down to −12 eV, or −17 for As 4s. A shell may have gaps between its marks, so its centre is a mean and needn't be a level. Weight in a distant band can pull a mark far out, and the centre too.", "The shares of the highest filled and the lowest empty state are means over any states that are degenerate with them. Those within 0.3 eV can differ, since a flatter band nearby can outweigh that state.", "The rest of the states lies in shells that aren't named, such as most elements' outer s, or in no orbital, as between the atoms. Most metals' empty p shells aren't projected on, so their neighbours' counts and shares take in part of that weight.", "The empty d shell of Sr is projected on for the shares, and not for the counts.", "The d shell of Sr is wide enough to take in part of the neighbours' states, so its weight in the filled states can be too high.", "The remaining notes are on the crystal's structure and ground state.", "r²SCAN can choose the wrong magnetic order, or give one to a crystal that really has none."], "caution": "The crystal's structure or ground state is in some doubt; see the notes after the results.", "values": {"filled_shells": {"As 4s": {"electrons_per_atom": 1.8, "centre_eV": -9.4, "lower_mark_eV": -9.6, "upper_mark_eV": -9.2}, "As 4p": {"electrons_per_atom": 4.9, "centre_eV": -1.28, "lower_mark_eV": -1.8, "upper_mark_eV": -0.7}, "N 2p": {"electrons_per_atom": 3.5, "centre_eV": -7.1, "lower_mark_eV": -9.7, "upper_mark_eV": -1.6}}, "shares_within_0.3_eV_of_the_valence_band_top_percent": {"N 2p": 60, "As 4p": 24, "Sr 4d": 11, "the rest": 5}, "shares_within_0.3_eV_of_the_conduction_band_bottom_percent": {"N 2p": 67, "Sr 4d": 20, "As 4p": 9, "the rest": 3}, "shares_of_the_highest_filled_state_percent": {"N 2p": 56, "As 4p": 33, "Sr 4d": 8, "the rest": 2}, "shares_of_the_lowest_empty_state_percent": {"N 2p": 53, "Sr 4d": 32, "As 4p": 13, "the rest": 3}}, "structure": {"cell": {"a": 8.096, "b": 4.513, "c": 6.971, "beta": 114.45}, "sites": [["Sr", "4i", 0.2434, 0, 0.7512], ["As", "2a", 0, 0, 0], ["N", "4i", 0.4361, 0, 0.5208]], "relaxed_in": "r²SCAN", "starting_structure": "a calculated one from the Alexandria database"}, "ground_state": {"method": "r²SCAN", "program": "our DFT code", "energy_above_hull_meV_per_atom": 84, "magnetic_order": "antiferromagnetic"}, "notes_on_the_results": {"notes": ["The remaining notes are on the crystal's structure and ground state.", "In r²SCAN, a gap as narrow as this crystal's is often half the real one, or less."]}, "run_times": {"this_property": ["Our DFT code, r²SCAN single point with density of states, 2 runs (10 atoms, 196 k-points, 1,183-point k-mesh for the density of states, spin-polarised): 31 to 45 s each on 16 vCPUs (AMD EPYC).", "Of these, the runs added for the analysis of the shells (methods run: r²SCAN) used 8.3 vCPU-minutes.", "Of these, the runs added for the analysis of the band edges (methods run: r²SCAN) used 12 vCPU-minutes.", "A calculation may also rest on runs that weren't added for it."]}}